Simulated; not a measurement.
{"step": "MoO2Br2* → MoO2Br* + Br*", "covered_by": "CO*, 12 in the cell, or 10.7 a nm²", "face": "Mo(110)", "about": "Part of a network of reactions for the thermal atomic layer deposition of Mo on itself. The slab was cut from the crystal at rev-vdW-DF2's lattice (a = 3.149 Å), and is 6.7 Å thick, with its lowest 50% of atoms held. In rev-vdW-DF2's tests of this slab with Cl, CO and an adatom, a finer k-mesh than the energies' moved an energy of adsorption by up to 0.03 eV (1.5%), a wider cell (where the site was the same) by 0.02 eV (0.8%), and more held layers by 0.02 eV (0.9%), where the percentages are of those energies' mean size. ", "method": "Plane-wave PAW DFT in our DFT code. rev-vdW-DF2 made the structures and vibrations, from starts that learned potentials proposed, and r²SCAN+rVV10, optB88-vdW and RPBE are single points on those structures. optB88-vdW is close kin to rev-vdW-DF2, so their agreement shows little. RPBE has no dispersion, so it binds large fragments too weakly, to the slab and to each other. A star marks what is adsorbed. Energies are electronic, with no zero-point energy unless they say so. PET-MAD ran with D3 dispersion. The slab is Mo64, with its lowest 32 atoms held, in a cell of 1.12 nm² by 25 Å, with a dipole correction. Its k-mesh is 2×2 shifted for structures and 3×3 for energies, which are extrapolated from a Gaussian smearing of 0.2 eV. Each energy had a search for lower electronic states. rev-vdW-DF2's also tested for a magnet, and the other methods have spin only where it found one. In a bond or a structure the slab's atoms are marked (s) and the layer's (l), and z is from the slab's highest atom under the layer alone. Atoms count as bonded within 1.22 times the sum of their covalent radii plus 0.1 Å, and hollows of different stacking aren't told apart. Wavenumbers are with the slab held still, so by the reduced mass the stretch of a bond to one of its atoms is too low, by up to about half where that atom is much the lighter. The layer is held still too, so the stretch of a heavy atom's bond to one of its light atoms can be several times too low. The layer's copies are spectators, and whatever the equation names is added to them. Every structure has that same count, which stay whole on the slab but are arranged anew, and its energy is taken against the layer alone, as its own search arranged it, which needn't be the lowest way. What is added can squeeze the spectators into the rest of a small cell, which can cost more than on a wide face at this coverage. Only a metal atom that is added, bare or in a complex, may bond to spectators, and not if one of its ligands is their like. Any other bond to one counts as another species, and so as another step. Whether such a layer would form, or last at a process's temperature, isn't tested here. Each reactant and product is at its lowest found, in a cell of its own with the whole layer. But MoO2Br2* was sought by landing the free molecule, so a lower form may lie behind a barrier. A path may pass through such a form, and the values still count from the given one.", "the_layer_alone_in_rev-vdW-DF2": {"copies_by_their_bonds": {"C to 1 Mo": 8, "C to 3 Mo": 4}}, "search": "The learned potential PET-MAD began 18 scans and 40 guesses with the bonds half made, tried tops in 96 further arrangements of the spectators, and refined the lowest. DFT tried 3 of its lowest paths, and a lower one may exist. Moves between sites, of the spectators too, are taken to be faster than the step.", "known_errors": ["Against 15 barriers of small molecules on Ru, Rh, Ir and NiAl, derived from measurements (three are those of functionals that match molecular beams, one of them RPBE), the mean absolute error was 0.41 eV (46% of the mean size) in rev-vdW-DF2, 0.50 (55%) in r²SCAN+rVV10, 0.35 (39%) in optB88-vdW and 0.16 (18%) in RPBE. On average rev-vdW-DF2 put the 7 from the gas 0.56 eV (77%) too low, the 5 splittings on the surface 0.29 eV (31%) too low and the 3 recombinations 0.28 eV (22%) too high. In rev-vdW-DF2, 29 differences between them of over 0.2 eV (0.87 on average) were 58% off, and 86% had the right sign. So rev-vdW-DF2 missed our pass mark (0.2 eV and 25%, with differences under 50% off and 85% right in sign). RPBE met it. Trends between faces are barely tested. No measured case had a halogen, a precursor or a large ligand, or was on Mo or a silicide.", "In all 26 whole reactions that were checked against tabulated enthalpies (of metal halides, carbonyls and RuO₄), all four methods put the way from the gaseous precursor to the film too far uphill, by a mean 1.6 to 1.9 eV a molecule (47% to 57% of the mean size). Their spread doesn't show this error, and how it's shared among the steps is unknown.", "That check is of clean faces. Among spectators only two values were checked, water's binding among O on Ru and CO's barrier to burning among O on Rh (with 0.44 of a layer, against the measured 0.5), and the mean absolute error was 0.18 eV (20% of the mean size) in rev-vdW-DF2, 0.33 (37%) in r²SCAN+rVV10, 0.18 (21%) in optB88-vdW and 0.27 (30%) in RPBE. These are too few for a pass.", "A lower arrangement may exist. A fragment that is no step's reactant has seldom had such a start.", "Of 161 random states and tops on covered faces, a search twice as long from another seed found one lower by over 0.1 eV for 29 (18%), by 1.12 eV at most, and only a higher one for 25. It found one for 1 of the 2 that had none.", "In 14 random cases with no spin in the narrower cells, VASP's r²SCAN+rVV10 gave the saddles' heights over their two ends within 0.008 eV of this program's on average (1.0% of their mean size), and 0.04 eV at worst."], "outcome": "The top is a saddle that was converged on DFT's forces, with a negative curvature along its mode. DFT relaxations from its two sides gave the structures before and after it. Those could stop at 0.05 eV/Å, so either may be a shelf and no true minimum. The Mo–Br distance is already 3.45 Å in the minimum before this saddle, which is past what counts as a bond. DFT also followed that first stretch, and its top lies 0.08 eV lower in rev-vdW-DF2.", "top_above_the_reactants_eV": {"covered": {"rev-vdW-DF2": 0.44, "r²SCAN+rVV10": 0.81, "optB88-vdW": 0.53, "RPBE": 0.72, "range": "0.37 eV, 59% of their mean size (0.37 eV without RPBE)"}, "clean": {"rev-vdW-DF2": 0.26, "r²SCAN+rVV10": 0.3, "optB88-vdW": 0.25, "RPBE": 0.23}}, "top_above_the_free_molecule_eV": {"covered": {"rev-vdW-DF2": -0.88, "r²SCAN+rVV10": -1.45, "optB88-vdW": -0.58, "RPBE": 2.77, "range": "4.22 eV, 297% of their mean size (0.87 eV without RPBE)", "signs": "differ, but only by RPBE's"}, "clean": {"rev-vdW-DF2": -5.18, "r²SCAN+rVV10": -5.75, "optB88-vdW": -5.12, "RPBE": -3.07}}, "rise_of_the_top_from_the_clean_face_eV": {"rev-vdW-DF2": 4.3, "r²SCAN+rVV10": 4.29, "optB88-vdW": 4.54, "RPBE": 5.84, "range": "1.55 eV, 33% of their mean size (0.25 eV without RPBE)", "signs": "agree"}, "rates": {"about": "By transition-state theory, at kT/h over the highest in free energy of the top and the two sides, with no tunnelling, diffusion or count of equivalent paths. Where two fragments meet, a constant is per site, and is to be multiplied by both coverages. The adsorbate's atoms vibrate harmonically on a rigid slab, with imaginary modes and those under 50 cm⁻¹ raised to that, which understates the entropy of what is loosely bound. They leave out the layer's own vibrations and the entropy of its arrangements. The products apart have no energy here, so no rise to them is counted.", "°C": [200, 300, 400], "forward": {"rev-vdW-DF2_zero_point_change_to_the_top_eV": 0.01, "rev-vdW-DF2_prefactor_over_the_top_at_300_°C_per_s": "7.8e+11", "log10_rate_constant_per_s": {"rev-vdW-DF2": [7.1, 7.9, 8.5], "r²SCAN+rVV10": [3.1, 4.6, 5.7], "optB88-vdW": [6.1, 7.1, 7.8], "RPBE": [4.2, 5.5, 6.4], "range": [4.0, 3.3, 2.8], "range_without_RPBE": [4.0, 3.3, 2.8]}}, "from_the_gas": {"about": "Of an ideal gas that is trapped at every collision, and then either leaves or takes this step, on 15 sites a nm². It assumes a free way to where the path begins, which may be a ready hole in the layer, so the real chance may be orders of magnitude lower.", "collisions_per_site_and_s_at_10_Pa": [4800.0, 4300.0, 4000.0], "log10_chance_per_collision_if_the_way_in_is_free": {"rev-vdW-DF2": [0.0, -0.3, -1.0], "r²SCAN+rVV10": [0.0, 0.0, 0.0], "optB88-vdW": [-1.7, -2.6, -3.2], "RPBE": [-37.4, -32.0, -28.3], "range": [37.4, 32.0, 28.3], "range_without_RPBE": [1.7, 2.6, 3.2]}}}, "in_rev-vdW-DF2": {"apart": {"MoO2Br2*": "Mo to 1 Mo; Br to 2 Mo; O to 3 Mo (×2); Mo to a spectator's O; Mo to a spectator's C"}, "along_the_path": {"before": {"eV_against_the_top_on_the_structures_mesh": -0.2, "parting_Mo1–Br2_Å": 3.45, "bonded": "Mo to 3 Mo; Br to 3 Mo; O to 3 Mo; O to 2 Mo; Mo to a spectator's O; Mo to a spectator's C"}, "top": {"eV_against_the_top_on_the_structures_mesh": 0.0, "parting_Mo1–Br2_Å": 3.54, "bonded": "Mo to 4 Mo; Br to 3 Mo; O to 3 Mo; O to 2 Mo; Mo to a spectator's O; Mo to a spectator's C"}, "after": {"eV_against_the_top_on_the_structures_mesh": -1.11, "parting_Mo1–Br2_Å": 3.57, "bonded": "Mo to 3 Mo; Br to 3 Mo; O to 3 Mo; O to 2 Mo; Mo to a spectator's O (×2); Mo to a spectator's C (×2)"}}, "at_the_top": {"bonds_to_the_slab_Å": {"Mo1–Mo(s)": [2.85, 2.88, 2.91, 3.46], "Br2–Mo(s)": [2.6, 2.63, 2.71], "O4–Mo(s)": [2.08, 2.08, 2.17], "O5–Mo(s)": [2.03, 2.22]}, "own_bonds_Å": {"Mo1–Br3": 2.4, "Mo1–O4": 2.0, "Mo1–O5": 1.85}, "bader_charge_e": -1.07, "bader_charges_e": {"Mo1": 1.66, "Br2": -0.36, "Br3": -0.31, "O4": -1.07, "O5": -1.0}, "work_function_eV": {"the_layer_alone": 6.63, "with_it": 6.26}, "wavenumbers_cm-1": "41 48 117 122 145 152 171 180 305 340 430 458 473 547 647", "to_the_nearest_spectators_Å": ["Mo1–O(l) 2.06", "Mo1–C(l) 2.61", "O5–C(l) 2.54", "O4–C(l) 2.55"], "structure_Å": "Mo1 0.00 0.00 2.24; Br2 -3.04 1.80 2.08; Br3 -0.88 0.23 4.46; O4 -0.14 1.74 1.28; O5 0.76 -1.54 1.55; Mo(s) -1.63 0.91 0.09; Mo(s) -0.73 -1.57 -0.10; Mo(s) 1.06 0.99 -0.25; Mo(s) 1.97 -1.64 -0.08; Mo(s) -4.33 0.98 -0.06; Mo(s) -2.72 3.52 0.01; Mo(s) 0.06 3.54 0.07; O(l) 1.90 0.71 2.59; C(l) 2.32 0.85 1.41; C(l) 1.95 -3.77 1.78; C(l) -0.79 4.15 1.80"}}, "notes": ["In RPBE the reactant lies above the free molecule at this structure, so barriers and rates from that state mean little there."], "doubts": ["The barrier to getting through the layer from the gas has no estimate here, and may be what limits this step.", "Some of these results are doubtful; see the notes after them."], "notes_on_the_results": {"doubts": ["On PET-MAD 10 of 56 starts of MoO2Br2* broke up, so it may split where it reaches the slab, as most of those starts put it in a ready hole in the layer. Its state is only the lowest that stayed whole.", "On PET-MAD 97 of 112 starts of MoO2Br2* on the clean face broke up, so it may split as it lands. Its state is only the lowest that stayed whole.", "On a rigid slab the saddle has no imaginary mode, so its lowest one is left out of the rates."]}, "run_times": ["a search for a fragment's layers with the learned potential PET-MAD (104 atoms): 2,762 s on 16 vCPUs (AMD EPYC).", "anneals by molecular dynamics, and relaxations with a learned potential, and not DFT (88 atoms): 91 s on one shared H100.", "relaxations with a learned potential, and not DFT (88 atoms): 1 s on one shared H100.", "rev-vdW-DF2 relaxation of a slab in our DFT code, 4 runs (88 atoms): 81 to 189 s each on 16 vCPUs (AMD EPYC).", "rev-vdW-DF2 single point on a slab in our DFT code, with a search for lower electronic states, 4 runs (88 to 93 atoms): 43 to 525 s each on 16 vCPUs (AMD EPYC, Intel Xeon).", "a search for a fragment's poses with the learned potential PET-MAD (69 atoms): 492 s on 16 vCPUs (AMD EPYC).", "a search for a step's saddles with the learned potential PET-MAD, 2 runs (69 to 93 atoms): 241 to 1,696 s each on 16 vCPUs (AMD EPYC, Intel Xeon).", "a search for a fragment's poses among spectators with the learned potential PET-MAD (93 atoms): 1,093 s on 16 vCPUs (Intel Xeon).", "rev-vdW-DF2 search for a saddle and its ends in our DFT code, with the learned potential PET-MAD choosing the steps, 2 runs (93 atoms): 1,802 to 3,047 s each on 16 vCPUs (Intel Xeon).", "r²SCAN+rVV10 single point on a slab in our DFT code, with a search for lower electronic states, 2 runs (88 to 93 atoms): 195 to 214 s each on 16 vCPUs (AMD EPYC).", "optB88-vdW single point on a slab in our DFT code, with a search for lower electronic states, 2 runs (88 to 93 atoms): 65 to 183 s each on 16 vCPUs (AMD EPYC, Intel Xeon).", "RPBE single point on a slab in our DFT code, with a search for lower electronic states, 2 runs (88 to 93 atoms): 51 to 53 s each on 16 vCPUs (AMD EPYC).", "rev-vdW-DF2 force constants of an adsorbate by finite differences in our DFT code (93 atoms): 641 s on 16 vCPUs (AMD EPYC)."]}